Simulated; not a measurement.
{"material": "amorphous SiO₂/largely crystalline HfO₂ with an oxide layer of 75% Tb and 25% Ti", "family": "dipole layers between amorphous silica and largely crystalline hafnia", "design": {"dopant": "Ti", "codopant": "Tb", "share": 75}, "added_cations_1e14_per_cm2": {"Tb": 5.44, "Ti": 1.81}, "method": "Learned potentials made this structure. NEP89 quenched the two films, and PET-MAD relaxed them, and then, with every mass set to 25 u, melted the middle of the stack at 5000 K, held it at 3200 K for 4.5 ps, cooled it to 1400 K in 9 ps and then to 100 K, and relaxed it. r²SCAN in our DFT code at 500 eV (PAW, Γ point, dipole correction) then relaxed it for up to 12 steps, towards 0.12 eV/Å. Atoms tagged 0 stayed where the potentials put them, and those tagged 2 moved as one body. The undoped stacks' and crystalline oxides' values were calculated beforehand in our DFT code, with the same PAW files. A threshold shift is the vacuum step of a blank, which is the same stack with a layer of HfO₂, less this stack's. The learned potential is poor for open 4f shells, so it melted Y in place of Tb, and only the DFT relaxation tells the two apart. There Tb is trivalent, with its 4f electrons held in the core, so their levels are left out of the gap.", "check_against_measurements": "This method missed its check: for six elements, differences between mean shifts were 0.32 V off, where 0.25 was allowed and predicting no change gives 0.44. That supports a large change's direction, and not its size. The other quantities are unchecked. No measured shift was compared for Tb. Measured with Ti alone, in other stacks: about +0.25 V for 1 nm of its oxide (Maeng et al., Applied Physics Letters 96, 082905, 2010).", "limits": "There is no silicon channel, gate metal or fixed charge, and the layer was put at the interface by hand. The potentials have no explicit long-range electrostatics. PET-MAD's energies favour large dipoles more than r²SCAN's do, so it probably exaggerates differences between layers. The slab's free faces can set its gap. The melt's height is fixed by an assumed volume for each oxide, which the added thickness mostly repeats.", "note": "This is one small glass. Its step scatters from glass to glass by 0.6 to 1.2 V, depending on the layer, so only the mean of many is a prediction. A state's shares are as our DFT code divides it among the atoms, and another division would give other shares.", "caution": "Some of these results are doubtful; see the notes after them.", "zero_of_the_shifts": "The blank only adds HfO₂ to HfO₂, which should shift nothing, yet its vacuum step lies 0.26 ± 0.05 V from that of the stack with no layer, for an unknown cause. So the zero of these shifts is unsure by about that much, and those from the blank were mostly more negative than the measured ones. This layer's mean shift is negative from the blank and positive from the stack with no layer, so the calculation doesn't show which way it moves a threshold.", "threshold_shift_of_all_cells_V": {"mean": -0.257, "standard_error": 0.068, "cells": 128, "mean_from_the_stack_with_no_layer": 0.008}, "r2SCAN": {"vacuum_step_hafnia_less_silica_eV": -0.924, "slab_gap_eV": 3.24, "highest_filled_state_shares": {"Si": 0.0, "O": 0.96, "Hf": 0.04, "Tb": 0.0, "Ti": 0.0}, "lowest_empty_state_shares": {"Si": 0.01, "O": 0.21, "Hf": 0.01, "Tb": 0.02, "Ti": 0.76}, "threshold_shift_V": -0.854, "largest_force_left_eV_per_angstrom": 0.094, "dopants": {"Tb": {"effective_coordination_number": 5.68, "oxygen_bond_angstrom": 2.314, "share_of_its_oxygens_on_Si": 0.4, "share_of_its_oxygens_on_Hf": 0.73}, "Ti": {"effective_coordination_number": 4.32, "oxygen_bond_angstrom": 1.869, "share_of_its_oxygens_on_Si": 0.44, "share_of_its_oxygens_on_Hf": 0.33}}, "Si_O_Si_bridges": 41, "oxygens_on_one_Si": 14, "O_O_bonds": 0}, "structure_from_the_learned_potentials": {"cell_angstrom": [10.5, 10.5, 29.0], "elements": "Si O O Si O O O O O O O O O O Si O O O O Si O Si O Si O O O Si O O Si O Si Si O O O O O Si O O Si Si Si Si Si O O O O O O Si Si O O O Si Si Si Si O O O O O O Si Si O O O O O Hf O O Hf Hf O O O Hf Hf O Hf O Hf O O Hf O O O O O O O O O O Hf Hf O Hf O Hf Hf Hf O O Hf O O O O O O O O Hf O O O O O O Hf O O Hf O Hf Hf O Hf O Hf Hf Hf O O O O Tb Tb Tb Ti O O O O Ti O Tb O Tb O O Tb O O O O", "tags": "011000001100101101111111010100100110011011101011111001101100001100000110122221121212221222111222221221211121111121112211121121211222111122212122111111111111111111111", "positions_angstrom": [[5.218, 5.362, 7.918], [5.836, 2.154, 14.878], [8.778, 3.634, 9.264], [4.324, 3.213, 6.03], [1.137, 1.319, 5.845], [6.629, 0.207, 6.048], [0.399, 10.289, 7.999], [4.559, 6.758, 7.359], [3.34, 5.876, 11.34], [0.416, 10.408, 11.633], [2.836, 3.386, 5.388], [2.194, 7.564, 6.575], [0.981, 8.561, 9.974], [7.838, 1.337, 8.165], [1.64, 3.347, 9.281], [8.978, 6.225, 9.947], [4.456, 1.588, 6.158], [8.946, 8.881, 9.581], [5.6, 7.123, 12.951], [8.931, 9.719, 15.464], [5.228, 5.354, 9.513], [4.475, 9.72, 9.378], [3.901, 0.2, 10.545], [6.276, 2.881, 11.733], [0.028, 6.51, 5.427], [7.85, 8.751, 14.644], [10.154, 7.907, 7.58], [0.671, 8.81, 11.582], [5.563, 3.87, 5.153], [4.366, 4.037, 7.452], [0.07, 1.449, 11.282], [4.326, 9.26, 6.207], [7.028, 4.199, 5.855], [9.605, 4.993, 9.058], [9.978, 3.613, 16.098], [3.38, 8.829, 8.571], [7.637, 2.713, 6.063], [5.278, 8.597, 10.294], [3.168, 0.968, 12.976], [1.472, 2.885, 6.124], [3.112, 3.68, 9.871], [7.377, 7.955, 11.465], [5.831, 8.29, 11.807], [0.607, 7.782, 6.257], [5.547, 3.556, 15.665], [0.201, 0.11, 6.378], [8.75, 7.675, 10.68], [5.592, 1.502, 12.22], [5.745, 10.098, 17.39], [0.329, 2.201, 12.731], [5.229, 9.611, 12.676], [1.792, 2.91, 7.715], [9.182, 0.542, 6.067], [4.12, 4.748, 10.549], [8.109, 2.201, 9.53], [9.522, 5.233, 7.476], [6.674, 2.543, 10.191], [1.053, 2.118, 10.171], [10.381, 8.952, 8.812], [7.81, 1.194, 6.563], [5.103, 0.162, 6.6], [3.623, 8.076, 7.146], [0.659, 4.651, 9.44], [9.071, 1.451, 10.627], [5.194, 0.178, 8.207], [0.514, 9.245, 5.543], [6.644, 5.122, 7.15], [0.252, 3.848, 5.651], [9.777, 5.136, 5.889], [4.399, 0.46, 12.07], [4.095, 3.462, 16.411], [8.309, 4.967, 5.168], [8.729, 4.814, 18.163], [5.417, 8.466, 22.022], [5.418, 5.746, 21.838], [1.92, 7.001, 23.419], [1.919, 5.747, 21.838], [3.485, 1.106, 18.057], [9.169, 6.016, 19.796], [5.415, 1.746, 23.411], [2.131, 9.036, 17.931], [3.665, 0.452, 23.776], [7.195, 4.867, 20.211], [7.166, 9.583, 22.308], [0.167, 4.338, 22.325], [1.914, 3.221, 22.029], [5.212, 0.175, 19.302], [7.163, 2.893, 23.845], [8.914, 1.746, 23.413], [8.916, 3.224, 22.032], [8.682, 2.272, 18.901], [3.921, 3.127, 18.406], [5.399, 4.636, 18.36], [7.166, 8.147, 23.841], [1.91, 0.497, 21.824], [8.921, 5.752, 21.844], [8.913, 0.499, 21.825], [1.919, 8.468, 22.021], [0.251, 9.63, 20.205], [0.164, 2.892, 23.847], [5.415, 0.495, 21.823], [7.809, 6.877, 16.595], [3.666, 4.336, 22.318], [1.847, 5.434, 19.38], [0.53, 6.978, 19.753], [5.01, 6.002, 19.762], [3.668, 8.149, 23.84], [1.91, 8.577, 19.818], [6.894, 6.824, 14.722], [9.424, 5.671, 16.272], [8.314, 5.335, 14.61], [3.605, 4.38, 20.128], [5.418, 6.999, 23.42], [5.557, 5.004, 14.846], [3.208, 6.96, 19.973], [3.686, 9.658, 20.174], [7.163, 0.451, 23.78], [3.67, 5.704, 23.792], [10.483, 9.441, 15.14], [0.357, 1.164, 17.905], [1.937, 3.427, 18.246], [3.668, 9.584, 22.304], [8.227, 7.582, 19.193], [2.529, 3.889, 13.963], [7.168, 5.704, 23.798], [3.074, 5.846, 17.703], [8.918, 8.47, 22.03], [0.12, 4.342, 20.078], [10.368, 3.236, 18.128], [5.417, 3.22, 22.026], [0.175, 5.705, 23.801], [1.913, 1.746, 23.412], [7.49, 3.251, 12.678], [7.131, 3.572, 18.631], [7.042, 8.368, 17.796], [9.855, 7.888, 11.849], [0.168, 9.586, 22.306], [0.162, 0.451, 23.781], [8.92, 7.002, 23.426], [1.95, 0.372, 16.979], [7.166, 4.338, 22.323], [7.023, 9.891, 19.733], [3.664, 2.893, 23.841], [0.172, 8.148, 23.84], [0.528, 5.339, 17.655], [9.136, 0.136, 19.229], [3.754, 7.766, 16.851], [8.262, 2.919, 14.625], [1.41, 8.193, 14.671], [5.052, 4.012, 11.723], [6.948, 3.528, 16.56], [8.625, 9.609, 17.105], [5.649, 8.057, 15.789], [1.962, 2.175, 13.72], [2.594, 9.329, 15.526], [6.092, 10.412, 15.15], [5.634, 2.151, 19.16], [2.054, 4.848, 16.064], [1.763, 1.637, 15.395], [1.642, 8.395, 12.828], [3.907, 5.629, 13.35], [0.367, 6.71, 15.356], [8.258, 0.68, 15.068], [2.88, 6.732, 14.988], [5.388, 7.529, 18.55]]}, "structure_after_r2SCAN": {"cell_angstrom": [10.5, 10.5, 29.0], "elements": "Si O O Si O O O O O O O O O O Si O O O O Si O Si O Si O O O Si O O Si O Si Si O O O O O Si O O Si Si Si Si Si O O O O O O Si Si O O O Si Si Si Si O O O O O O Si Si O O O O O Hf O O Hf Hf O O O Hf Hf O Hf O Hf O O Hf O O O O O O O O O O Hf Hf O Hf O Hf Hf Hf O O Hf O O O O O O O O Hf O O O O O O Hf O O Hf O Hf Hf O Hf O Hf Hf Hf O O O O Tb Tb Tb Ti O O O O Ti O Tb O Tb O O Tb O O O O", "tags": "011000001100101101111111010100100110011011101011111001101100001100000110122221121212221222111222221221211121111121112211121121211222111122212122111111111111111111111", "positions_angstrom": [[5.218, 5.362, 7.918], [5.642, 2.183, 14.601], [8.756, 3.648, 9.254], [4.324, 3.213, 6.03], [1.137, 1.319, 5.845], [6.629, 0.207, 6.048], [0.399, 10.289, 7.999], [4.559, 6.758, 7.359], [3.214, 5.94, 11.141], [0.322, 10.414, 11.556], [2.836, 3.386, 5.388], [2.194, 7.564, 6.575], [0.988, 8.545, 9.939], [7.838, 1.337, 8.165], [1.581, 3.339, 9.269], [8.936, 6.236, 9.931], [4.456, 1.588, 6.158], [8.944, 8.895, 9.576], [5.447, 7.176, 12.782], [8.741, 9.761, 15.204], [5.214, 5.348, 9.504], [4.443, 9.756, 9.342], [3.781, 0.199, 10.478], [6.158, 2.954, 11.589], [0.028, 6.51, 5.427], [7.682, 8.776, 14.382], [10.154, 7.907, 7.58], [0.643, 8.829, 11.52], [5.563, 3.87, 5.153], [4.366, 4.037, 7.452], [-0.057, 1.45, 11.222], [4.326, 9.26, 6.207], [7.028, 4.199, 5.855], [9.581, 5.003, 9.059], [9.836, 3.689, 15.852], [3.38, 8.829, 8.571], [7.637, 2.713, 6.063], [5.334, 8.688, 10.209], [3.099, 1.057, 12.872], [1.472, 2.885, 6.124], [3.057, 3.644, 9.847], [7.358, 7.979, 11.463], [5.802, 8.363, 11.725], [0.607, 7.782, 6.257], [5.354, 3.577, 15.384], [0.201, 0.11, 6.378], [8.724, 7.687, 10.668], [5.541, 1.527, 12.024], [5.434, 10.099, 17.139], [0.155, 2.228, 12.652], [5.152, 9.678, 12.594], [1.792, 2.91, 7.715], [9.182, 0.542, 6.067], [4.032, 4.768, 10.469], [8.029, 2.242, 9.499], [9.522, 5.233, 7.476], [6.56, 2.644, 10.039], [0.947, 2.112, 10.126], [10.381, 8.952, 8.812], [7.81, 1.194, 6.563], [5.103, 0.162, 6.6], [3.623, 8.076, 7.146], [0.632, 4.661, 9.444], [8.933, 1.456, 10.613], [5.194, 0.178, 8.207], [0.514, 9.245, 5.543], [6.644, 5.122, 7.15], [0.252, 3.848, 5.651], [9.777, 5.136, 5.889], [4.313, 0.525, 11.969], [3.896, 3.481, 16.124], [8.309, 4.967, 5.168], [8.482, 4.844, 17.884], [5.129, 8.49, 21.725], [5.13, 5.77, 21.54], [1.632, 7.025, 23.122], [1.631, 5.771, 21.54], [3.206, 1.136, 17.82], [8.916, 6.05, 19.516], [5.127, 1.77, 23.114], [1.797, 9.058, 17.649], [3.377, 0.476, 23.478], [6.917, 4.91, 19.916], [6.878, 9.607, 22.01], [-0.121, 4.362, 22.028], [1.626, 3.245, 21.732], [4.932, 0.215, 19.036], [6.876, 2.917, 23.548], [8.626, 1.77, 23.116], [8.629, 3.248, 21.735], [8.432, 2.316, 18.645], [3.675, 3.158, 18.113], [5.154, 4.65, 18.061], [6.878, 8.171, 23.544], [1.622, 0.521, 21.527], [8.633, 5.776, 21.546], [8.626, 0.523, 21.527], [1.631, 8.492, 21.724], [-0.016, 9.664, 19.924], [-0.123, 2.916, 23.549], [5.127, 0.519, 21.526], [7.625, 6.925, 16.369], [3.379, 4.36, 22.02], [1.597, 5.466, 19.141], [0.268, 7.002, 19.519], [4.746, 5.995, 19.471], [3.38, 8.173, 23.543], [1.622, 8.599, 19.542], [6.732, 6.843, 14.515], [9.24, 5.743, 16.047], [8.158, 5.392, 14.385], [3.346, 4.385, 19.847], [5.13, 7.023, 23.123], [5.38, 5.038, 14.6], [2.956, 7.001, 19.692], [3.403, 9.682, 19.871], [6.876, 0.475, 23.483], [3.382, 5.728, 23.495], [10.319, 9.507, 14.953], [0.089, 1.205, 17.636], [1.691, 3.473, 17.948], [3.38, 9.608, 22.006], [8.043, 7.647, 18.921], [2.331, 3.988, 13.722], [6.88, 5.728, 23.5], [2.877, 5.855, 17.486], [8.63, 8.494, 21.732], [-0.145, 4.36, 19.807], [10.125, 3.271, 17.88], [5.129, 3.244, 21.729], [-0.113, 5.729, 23.504], [1.626, 1.77, 23.115], [7.404, 3.369, 12.459], [6.886, 3.602, 18.351], [6.811, 8.411, 17.559], [9.848, 7.887, 11.819], [-0.119, 9.61, 22.008], [-0.126, 0.475, 23.484], [8.632, 7.026, 23.129], [1.688, 0.405, 16.745], [6.879, 4.362, 22.026], [6.738, 9.901, 19.443], [3.377, 2.917, 23.544], [-0.116, 8.172, 23.542], [0.286, 5.42, 17.456], [8.862, 0.177, 18.966], [3.566, 7.84, 16.686], [8.144, 2.952, 14.405], [1.275, 8.25, 14.523], [4.913, 4.047, 11.673], [6.749, 3.542, 16.288], [8.355, 9.671, 16.824], [5.478, 8.07, 15.58], [1.834, 2.262, 13.553], [2.457, 9.424, 15.306], [5.905, 10.433, 14.904], [5.389, 2.178, 18.863], [1.813, 4.871, 15.851], [1.614, 1.769, 15.223], [1.666, 8.427, 12.704], [3.69, 5.758, 13.192], [0.196, 6.778, 15.161], [8.09, 0.715, 14.78], [2.684, 6.814, 14.852], [5.196, 7.525, 18.313]]}, "notes_on_the_results": {"known_limit": "Where our DFT code holds a lanthanide's 4f shell in the core, it uses pslibrary's PAW files with an added f projector. That projector was set by agreement with VASP, so a repeat in VASP isn't wholly independent. "}, "run_times": ["melt and quench of 2 cells with the learned potential PET-MAD, 64 runs (165 atoms): 2,053 to 5,616 s each on 4 vCPUs (AMD EPYC, Intel Xeon).", "r²SCAN relaxation in our DFT code, 128 runs (165 atoms): 130 to 933 s each on 16 vCPUs (AMD EPYC, Intel Xeon).", "HSE06 single point in our DFT code, 4 runs (165 atoms): 661 to 766 s each on 16 vCPUs (AMD EPYC)."]}